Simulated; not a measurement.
{"formula": "Cs2MgBr4", "space_group": "I4/mmm", "property": "refractive index and optical absorption", "method": {"name": "r²SCAN+rVV10 by independent particles, moved to HSE06's gap, without excitons, local fields, phonons or spin–orbit coupling", "program": "dft", "known_error": "In our tests on 54 crystals with direct gaps over 1.2 eV, it missed the refractive index measured below the gap by 3% on average, while Abbe numbers were about a quarter too high, and absorption near the edge was often only half the measured."}, "notes": ["The onsets rest on HSE06's gap, which is too narrow in such halides, and leave out excitons, which lower a real edge and so take back part of that error. In our tests on five, that gap lay from 1.5 eV under the measured edge of absorption to 0.3 above it.", "The remaining notes are on the crystal's structure and ground state.", "The gap of a halide in r²SCAN+rVV10 is typically 25 to 35% too narrow, by our tests."], "caution": "Some of these results are doubtful; see the notes after them.", "values": {"refractive_index_at_long_wavelengths": 1.74, "electronic_permittivity": 3.02, "refractive_index_at_589_nm": 1.77, "birefringence_at_long_wavelengths": 0.005, "birefringence_at_589_nm": 0.006, "abbe_number": 36, "onset_of_direct_absorption_at_1_per_μm_eV": 5.25, "onset_above_band_gap_eV": 0.25, "onset_of_direct_absorption_at_10_per_μm_eV": 6.29, "direct_absorption_at_589_nm_per_μm": 0, "efficiency_of_an_ideal_solar_cell_0.5_μm_thick_by_direct_absorption_percent": 0.0}, "structure": {"cell": {"a": 5.348, "c": 17.565}, "sites": [["Cs", "4e", 0, 0, 0.3566], ["Mg", "2a", 0, 0, 0], ["Br", "4c", 0, 0.5, 0], ["Br", "4e", 0, 0, 0.1523]], "relaxed_in": "r²SCAN+rVV10", "starting_structure": "a calculated one, made by putting other elements into a structure from the Materials Project or the Crystallography Open Database and relaxing it with the learned potential PET-OMat"}, "ground_state": {"method": "r²SCAN+rVV10", "program": "dft", "energy_above_hull_meV_per_atom": 14, "magnetic_order": "none"}, "notes_on_the_results": {"notes": ["Every transition is moved up by 0.49 eV, which makes the least direct gap 5.23 eV, as in HSE06. The band gap in HSE06 is 5.00 eV, and without phonons nothing is absorbed between the two.", "The transition across r²SCAN+rVV10's least direct gap, at Γ, is allowed: its Kane energy 2|p|²/m is 7.59 eV, as a mean over polarisations (7.2 across c and 8.3 along c). That is summed over the 3 transitions within about 0.03 eV of the lowest.", "The polarisations' onsets lie close together: their spread, from where one reaches 1 per μm to where all do, is 0.01 eV.", "Up to 12 eV, the mean ε₂, smoothed by 0.1 eV, has a peak of 5.1 at 8.4 eV.", "Spin–orbit coupling, which is left out, narrows the band gap by 0.07 eV, and may move the onsets by as much."]}, "run_times": {"this_property": ["HSE06 single point with band energies (7 atoms, 32 k-points, bands at 2 k-points): 13 s on 16 vCPUs (AMD EPYC).", "r²SCAN+rVV10 single point with independent-particle optics (7 atoms, 64 k-points, 72 bands, k·p interpolation between the k-points): 25 s on 4 vCPUs (Intel Xeon).", "r²SCAN+rVV10 single point with independent-particle optics (7 atoms, 64 k-points, 1 k-point for the optics, 24 empty bands): 15 s on 4 vCPUs (Intel Xeon).", "Together these used 6.1 vCPU-minutes."]}}